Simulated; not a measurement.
{"formula": "Li2SrSnS4", "space_group": "I-42m", "property": "lattice thermal conductivity", "of": {"temperature_K": 600}, "method": {"name": "the phonons' Boltzmann equation with three-phonon, four-phonon and isotope scattering, and wave-like tunnelling between branches, on forces from r²SCAN", "program": "The DFT code, phono3py 4.13 and FourPhonon 1.3, with our own scripts for the force constants", "known_error": "In our test of r²SCAN near 300 K on 7 crystals with such strongly damped phonons, it was typically a factor of 1.4 from the measured value, and mostly too low."}, "notes": ["The conductivity is a mean over directions, for the perfect lattice as it is at 0 K, whether or not that survives to this temperature.", "The force constants were fitted to the forces in 140 randomly displaced supercells, with Born charges found by perturbation theory with r²SCAN.", "The strongest bonds set the cubic forces' share, which says little of a loosely held atom.", "The carriers' medians are weighted by the heat that each mode carries, and that of the free path needn't be the product of the other two. These medians follow whichever modes still carry the heat, so more scattering can raise them.", "Branches are counted from the lowest at each wavevector.", "The phonons' mesh has 1,458 wavevectors, and a listed mode's share of the heat is that of all its equivalent wavevectors together. The modes nearest Γ also stand for the longer waves that the mesh misses, so their shares, and those of the lowest frequencies, depend on the mesh. The four-phonon rates are sampled at random, so the lifetime and share of a mode that is scattered mostly that way can be far off.", "Tunnelling between branches is in the conductivity, and is left out of the shares of the heat and of the medians.", "The grains' walls are taken to scatter every phonon. The values by axis within one grain have the bulk crystal's tunnelling.", "Wavevectors q are in the reciprocal axes of the conventional cell.", "The values leave out spin–orbit coupling.", "The remaining notes are on the crystal's structure and ground state.", "The gap in r²SCAN is typically 20 to 30% too narrow, by our tests."], "caution": "Some of these results are doubtful; see the notes after them.", "values": {"conductivity_W_per_m_K": 1.2, "conductivity_by_axis_W_per_m_K": {"a": 1.4, "b": 1.4, "c": 0.98}, "isotopically_pure_conductivity_W_per_m_K": 1.2, "conductivity_in_100_nm_grains_W_per_m_K": 1.1, "conductivity_by_axis_within_one_100_nm_grain_W_per_m_K": {"a": 1.2, "b": 1.2, "c": 0.87}, "frequency_below_which_heat_is_carried_in_100_nm_grains_cm-1": {"50%": 59, "90%": 171}, "percent_of_heat_by_the_lowest_three_branches_in_100_nm_grains": 75, "lattice_thermal_diffusivity_mm2_per_s": 0.68, "isochoric_heat_capacity_MJ_per_m3_K": 1.8, "heat_carriers": {"median_free_path_nm": 7.6, "median_speed_km_per_s": 2.4, "median_lifetime_ps": 2.8, "percent_of_heat_capacity_that_carries_half_the_heat": 1.6}, "frequency_below_which_heat_is_carried_cm-1": {"50%": 57, "90%": 162}, "percent_of_heat_by_frequency_cm-1": {"0 to 25": 12, "25 to 50": 31, "50 to 75": 28, "75 to 100": 11, "100 to 125": 2, "125 to 150": 4, "150 to 175": 3, "175 to 200": 3, "200 to 225": 2, "over 225": 4}, "percent_of_heat_by_branch": {"1": 22, "2": 28, "3": 28, "4": 3, "5": 1, "6": 1, "7 to 24": 17}, "modes_that_carry_the_most_heat": [{"branch": 3, "at": "q = (1/9, 0, 1/9)", "equivalent_wavevectors": 8, "frequency_cm-1": 34, "speed_km_per_s": 4.7, "lifetime_ps": 8.4, "percent_of_heat": 3.6}, {"branch": 3, "at": "q = (1/9, 0, 0)", "equivalent_wavevectors": 4, "frequency_cm-1": 28, "speed_km_per_s": 5.0, "lifetime_ps": 11, "percent_of_heat": 3.4}, {"branch": 2, "at": "q = (1/9, 0, 0)", "equivalent_wavevectors": 4, "frequency_cm-1": 14, "speed_km_per_s": 2.4, "lifetime_ps": 25, "percent_of_heat": 1.8}, {"branch": 3, "at": "q = (1/9, 1/9, 1/9)", "equivalent_wavevectors": 8, "frequency_cm-1": 44, "speed_km_per_s": 4.6, "lifetime_ps": 4.2, "percent_of_heat": 1.5}, {"branch": 2, "at": "q = (1/9, 1/9, 1/9)", "equivalent_wavevectors": 8, "frequency_cm-1": 26, "speed_km_per_s": 2.8, "lifetime_ps": 11, "percent_of_heat": 1.5}, {"branch": 3, "at": "q = (1/9, 1/9, 0)", "equivalent_wavevectors": 4, "frequency_cm-1": 37, "speed_km_per_s": 4.6, "lifetime_ps": 6.6, "percent_of_heat": 1.4}, {"branch": 3, "at": "q = (2/9, 1/9, 1/9)", "equivalent_wavevectors": 16, "frequency_cm-1": 62, "speed_km_per_s": 4.1, "lifetime_ps": 2.8, "percent_of_heat": 1.4}, {"branch": 2, "at": "q = (1/9, 0, 1/9)", "equivalent_wavevectors": 8, "frequency_cm-1": 20, "speed_km_per_s": 2.8, "lifetime_ps": 9.1, "percent_of_heat": 1.4}], "heat_capacity_weighted_anharmonic_linewidth_percent_of_frequency": 6.9, "that_linewidth_without_four_phonon_scattering_percent": 3.9, "cubic_forces_at_classical_thermal_displacements_percent_of_harmonic": 27, "four_phonon_percent_of_heat_carrying_phonons_scattering": 17, "tunnelling_percent_of_conductivity": 18}, "structure": {"cell": {"a": 6.693, "c": 8.011}, "sites": [["Li", "4d", 0, 0.5, 0.25], ["Sr", "2a", 0, 0, 0], ["Sn", "2b", 0, 0, 0.5], ["S", "8i", 0.2074, 0.2074, 0.3289]], "relaxed_in": "r²SCAN", "starting_structure": "a measured one from the Crystallography Open Database"}, "ground_state": {"method": "r²SCAN", "program": "dft", "energy_above_hull_meV_per_atom": 0, "magnetic_order": "none"}, "notes_on_the_results": {"notes": ["The conductivity would be 19% higher without four-phonon scattering, and unchanged in the relaxation-time approximation.", "Our own correction for the longest sound waves, which phono3py's mesh samples poorly, gives 7% of the conductivity.", "Tunnelling isn't calculated again for the mean values without four-phonon scattering, with one isotope of each element and in grains, but is held at 0.22 W/(m K).", "By the fitted force constants, the lowest optical mode at Γ is 100 cm⁻¹, moving the atoms mostly perpendicular to c, with 66% of its kinetic energy on Sr, 20% on Sn and 14% on S; and the lowest mode of the waves that double the cell, at q = (1/2, 1/2, 0), is 66 cm⁻¹, moving the atoms mostly along c, with 42% of its kinetic energy on Sn, 36% on Sr and 22% on S.", "At 600 K its phonons are strongly damped. Heat then also shifts their frequencies, which is left out, and can change the value by a third or more.", "A separate calculation of its harmonic spectrum, by frozen waves, found no imaginary mode at its own wavevectors."]}, "run_times": {"this_property": ["Drawing of randomly displaced supercells: 1 s on 4 vCPUs (AMD EPYC).", "r²SCAN single point, 66 runs: from 7 s (40 atoms, 9 k-points) to 19 s (40 atoms, 12 k-points) on 16 vCPUs, summing to 12 min.", "r²SCAN single point, 78 runs: from 8 s (24 atoms, 12 k-points) to 34 s (32 atoms, 12 k-points) on 4 vCPUs (AMD EPYC), summing to 23 min.", "r²SCAN DFPT permittivity and Born charges with their ground state (8 atoms, 5×5×5 k-mesh, further k-points of its own for the field's response): 8 s on 16 vCPUs (AMD EPYC).", "phono3py and FourPhonon, phonon Boltzmann transport with three-phonon scattering and randomly sampled four-phonon processes, after a fit of force constants to given forces (8 atoms, 1,458 three-phonon q-points): 5.2 min on 16 vCPUs (Intel Xeon).", "Together these used 6.2 vCPU-hours."]}}